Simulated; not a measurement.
{"formula": "K2SrP4O12", "space_group": "I-4", "property": "point defect", "of": {"defect": "O vacancy", "site": ["O", "8g", 0.1887, 0.7521, 0.3369]}, "method": {"name": "r²SCAN supercell at one k-point, searched from several starting structures in PBEsol, corrected for its size, and set against HSE06's band edges", "program": "VASP 6.6.1, with our DFT code for the band edges and the permittivity, and pydefect 0.10.1 for the correction", "known_error": "Seven anion vacancies' levels were 0.6 eV from measured ones on average; formation energies were 0.5 eV off for Schottky and Frenkel pairs, nearly all in halides, and a like calculation of neutral oxygen vacancies was 0.8 eV off."}, "notes": ["The remaining notes are on the crystal's structure and ground state.", "The gap in r²SCAN is typically 20 to 30% too narrow, by our tests."], "caution": "Some of these results are doubtful; see the notes after them.", "structure": {"cell": {"a": 7.441, "c": 10.164}, "sites": [["K", "4e", 0, 0, 0.1737], ["Sr", "2c", 0, 0.5, 0.25], ["P", "8g", 0.1586, 0.2193, 0.5338], ["O", "8g", 0.0535, 0.8045, 0.5651], ["O", "8g", 0.1134, 0.6926, 0.0415], ["O", "8g", 0.1887, 0.7521, 0.3369]], "relaxed_in": "r²SCAN", "starting_structure": "a measured one from the Crystallography Open Database"}, "values": {"host_band_gap_eV": 7.64, "stable_charges": [2, 0], "further_charges_may_be_stable": true, "transition_levels": [{"charges": "+2/0", "above_valence_band_eV": 2.5, "below_conduction_band_eV": 5.15}], "formation_energy_with_fermi_level_at_valence_band_top_eV": {"+2": -3.88, "+1": -1.17, "0": 1.11}, "formation_energy_with_fermi_level_in_mid_gap_eV": 1.11, "growth_for_these_energies": {"favours_the_defect": "most", "chemical_potentials_from_elements_at_0_K_eV": {"O": -3.3}, "in_equilibrium_with": ["elemental P", "solid KPO₃ from the Materials Project", "solid Sr₂P₂O₇ from the Materials Project"]}, "opposite_growth": {"chemical_potentials_from_elements_at_0_K_eV": {"O": -1.1}, "in_equilibrium_with": ["O₂ gas at 1000 K and 1 bar"], "adds_to_formation_energy_eV": 2.2}, "capture_of_a_carrier": {"charge_before": 2, "captures": "electron", "zero_phonon_line_eV": 4.93, "relaxation_energy_eV": 3.63, "mean_phonon_energy_meV": 25, "huang_rhys_factor": 143.5, "classical_barrier_to_nonradiative_capture_eV": 0.12, "emission_peak_if_radiative_eV": 1.3, "emission_width_at_300_K_eV": 1.06}}, "ground_state": {"method": "r²SCAN", "program": "our DFT code", "energy_above_hull_meV_per_atom": 0, "magnetic_order": "none"}, "notes_on_the_results": {"notes": ["Charges from +2 to 0 were calculated, in a supercell of 76 atoms whose images lie 10.5 Å apart. There, at one k-point, VASP relaxed nine defect structures with PBEsol, and then, with r²SCAN, the best at each charge that the defect held. A relaxation stops, often at its first step in the second functional, once it is predicted to gain under 4 meV more in the first or 8 meV in the second, and that gain is counted. One that runs out of steps may have up to 50 meV left. The size correction (after Kumagai and Oba) uses a static permittivity of 5.5 to 6.1 by axis. Of three sites it is on the one that is lowest at a charge of +2, by 0.67 and 1.02 eV in PBEsol. Its other charges were started only there, and on another site its levels may differ.", "Aligned by the mean electrostatic potential, HSE06's valence-band top lies 0.84 eV below r²SCAN's, and its conduction-band bottom 0.27 eV above r²SCAN's, whose gap is 6.53 eV with the supercell's settings. Unless it is said below, a deep level stays put while those edges move, so its depth changes by that edge's shift.", "The level (+2/0) takes more than one electron at once (negative U), and there the charge +1 lies 0.22 eV higher.", "At a charge of +2, one O atom nearby moves 3.1 Å, to lie between two empty sites, and then has 2 P at 1.65 Å, while 2 other O atoms move 2.4 to 2.9 Å. At a charge of 0, one O atom nearby moves 2.6 Å, to lie between two empty sites, and then has 2 P at 1.60 to 1.70 Å, while 2 other O atoms move 2.4 to 2.5 Å.", "At a charge of +2 the defect can capture an electron from the conduction-band bottom, which frees 4.93 eV. The atoms then move, by 7.9 amu^½ Å in mass-weighted distance, and give 3.63 eV to phonons, so the emission peaks at 1.30 eV. Of that relaxation, 0.42 eV is the correction for the cell's size, mostly for the ions' polarisation beyond it. The motion and its forces are only those within the cell. By the forces that set off that motion, the phonons' mean energy is 25 meV, and so the Huang–Rhys factor is 143. That makes the band 0.71 eV wide at half its height in the cold, and 1.06 eV at 300 K. The two states' parabolas cross 0.12 eV up, which is the classical barrier to capture without light. Any error in HSE06's gap passes into these energies. This capture is at the level (+2/+1), 2.72 eV above the valence-band top and 4.93 eV below the conduction-band bottom. That isn't among the levels above, since the state at a charge of +1 misses being stable by 0.22 eV where it comes nearest. In that state, with one unpaired electron and 82% of the atoms' spin on one P and two O, one O atom nearby moves 2.6 Å, to lie between two empty sites, and then has 2 P at 1.59 to 1.67 Å, while 2 other O atoms move 2.4 to 2.6 Å. Stiff modes rule the phonons' mean energy, so the Huang–Rhys factor is a lower bound. The electron is taken from its band's edge, though by this method it first traps itself in this crystal, by 1.46 eV, which would lower the zero-phonon line by as much. In our tests in GaN, this method's emission peaks were 0.15 to 0.9 eV too low.", "No run was made at a negative charge, since the search stops where PBEsol shows no level of the defect's own for more electrons, so such a state isn't ruled out.", "O₂ is taken as no richer than at 1000 K and 1 bar, and all else is at 0 K. With the Fermi level less than 1.94 eV above the valence-band top its energy is below zero, so it would form until it had pushed the Fermi level back.", "Only the nearest neighbours are listed, so longer bonds may be left out. HSE06 often makes so wide a gap too narrow, by a few tenths of an eV or, in the widest, by over 2 eV, so levels may lie further from one edge or both than is given, and one just inside the true gap may be missed. The edges' error also passes into the formation energies of charged states, and of those with a shallow or localised carrier."]}, "run_times": {"this_property": ["Our DFT code, r²SCAN single point (19 atoms, 45 k-points): 7 s on 4 vCPUs (Intel Xeon).", "Our DFT code, HSE06 single point with band energies (19 atoms, 16 k-points, bands at 1 k-point): 42 s on 16 vCPUs (Intel Xeon).", "Our DFT code, r²SCAN single point with band energies (19 atoms, 4×4×4 k-mesh, bands at 4 k-points): 13 s on 4 vCPUs (Intel Xeon).", "Our DFT code, r²SCAN DFPT Γ-point phonons, permittivity and Born charges with their ground state (19 atoms, 45 k-points): 7.2 min on 16 vCPUs (Intel Xeon).", "pydefect, finite-size charge corrections, 11 runs: 2 to 4 s each on 4 vCPUs, summing to 28 s.", "Its runs, timed or not, include those on the perfect crystal, and any on an element, but not those behind its hull of competing phases."]}}